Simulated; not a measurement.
{"formula": "Sr2ScGaTe5", "space_group": "Cmc2_1", "property": "effective masses", "method": {"name": "r²SCAN+rVV10 without spin–orbit coupling or phonons, as the bare bands' conductivity masses, averaged over each edge's carriers at 300 K", "program": "The DFT code and BoltzTraP2 26.3.1", "known_error": "In our tests against HSE06 with spin–orbit coupling, r²SCAN's mean masses were 8% off for the electrons of 12 semiconductors and 13% off for the holes of nine, which were mostly too light."}, "notes": ["A carrier's mass is the harmonic mean over directions.", "The distance to the next band is the least at one k-point, among the states within 0.1 eV of the edge.", "Spin–orbit coupling on its heavy atoms can change the masses markedly.", "Values are capped at 50 mₑ. A heavier mass is only rough, and the interpolation's noise can make it far too light.", "The remaining notes are on the crystal's structure and ground state.", "Without spin–orbit coupling, a narrow gap in r²SCAN+rVV10 of a compound of Sb, Te, Hg or Tl can be too wide as well as too narrow.", "With spin–orbit coupling a gap in r²SCAN+rVV10 is usually too narrow, so it needn't be nearer the real one than the gap without."], "structure": {"cell": {"a": 4.292, "b": 19.579, "c": 13.624}, "sites": [["Sr", "4a", 0, 0.1202, 0], ["Sr", "4a", 0, 0.1281, 0.3635], ["Sc", "4a", 0, 0.207, 0.6594], ["Ga", "4a", 0, 0.4388, 0.2514], ["Te", "4a", 0, 0.0488, 0.6376], ["Te", "4a", 0, 0.2923, 0.0162], ["Te", "4a", 0, 0.3093, 0.313], ["Te", "4a", 0, 0.3523, 0.6796], ["Te", "4a", 0, 0.4983, 0.9162]], "relaxed_in": "r²SCAN+rVV10", "starting_structure": "a calculated one from the Alexandria database"}, "values": {"electron_mass_mₑ": 0.33, "electron_masses_by_direction_mₑ": {"along a": 0.17, "along c": 0.32, "along b": "over 50"}, "electron_density_of_states_mass_mₑ": 0.75, "effective_density_of_conduction_states_at_300_K_per_cm3": 1.6e+19, "conduction_bottom_at": "Γ", "distance_to_the_next_conduction_band_eV": 0.23, "hole_mass_mₑ": 0.95, "hole_masses_by_direction_mₑ": {"along b": 0.84, "along a": 0.9, "along c": 1.2}, "hole_density_of_states_mass_mₑ": 1.6, "effective_density_of_valence_states_at_300_K_per_cm3": 5.3e+19, "valence_top_at": "Γ", "distance_to_the_next_valence_band_eV": 0.0}, "ground_state": {"method": "r²SCAN+rVV10", "program": "dft", "energy_above_hull_meV_per_atom": 16, "magnetic_order": "none"}, "notes_on_the_results": {"notes": ["Electrons, whose edge lies at Γ: 0.17 mₑ along a, 0.32 along c and 73 along b, with a harmonic mean of 0.33. Their density-of-states mass, with all bands and valleys, is 0.75 mₑ. At the edge's own wavevector, the next band lies 0.37 eV higher. Among the states within 0.1 eV of the edge, that vertical distance falls to about 0.23 eV.", "Two bands meet at the valence top, to within 5 meV."]}, "run_times": {"this_property": ["r²SCAN+rVV10 single point with band energies, 7 runs (18 atoms, 80 k-points): from 20 s (bands at 1 k-point) to 1.8 min (bands at 320 k-points) on 16 vCPUs (AMD EPYC), summing to 7.5 min.", "BoltzTraP2, band interpolation and Boltzmann transport (18 atoms, 9 bands, 601 irreducible k-points): 11 s on 4 vCPUs (AMD EPYC).", "Together these used 2.0 vCPU-hours."]}}